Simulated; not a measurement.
{"formula": "Ba2SrCaSe4", "space_group": "P2/m", "property": "effective masses", "method": {"name": "r²SCAN+rVV10 without spin–orbit coupling or phonons, as the bare bands' conductivity masses, averaged over each edge's carriers at 300 K", "program": "The DFT code and BoltzTraP2 26.3.1", "known_error": "In our tests against HSE06 with spin–orbit coupling, r²SCAN's mean masses were 8% off for the electrons of 12 semiconductors and 13% off for the holes of nine, which were mostly too light."}, "notes": ["A carrier's mass is the harmonic mean over directions.", "The distance to the next band is the least at one k-point, among the states within 0.1 eV of the edge.", "Coordinates of k are in the reciprocal axes of the conventional cell.", "The remaining notes are on the crystal's structure and ground state.", "The gap in r²SCAN+rVV10 is typically 20 to 30% too narrow, by our tests."], "values": {"electron_mass_mₑ": 0.45, "electron_masses_by_direction_mₑ": {"along [10−1]": 0.39, "along [101]": 0.48, "along b": 0.48}, "electron_density_of_states_mass_mₑ": 0.65, "effective_density_of_conduction_states_at_300_K_per_cm3": 1.3e+19, "conduction_bottom_at": "zone-boundary point k = (0.5, 0.5, −0.5)", "distance_to_the_next_conduction_band_eV": 0.05, "hole_mass_mₑ": 0.84, "hole_masses_by_direction_mₑ": {"at 8° from the normal to the ab plane": 0.79, "at 8° from a": 0.86, "along b": 0.87}, "hole_density_of_states_mass_mₑ": 1.0, "effective_density_of_valence_states_at_300_K_per_cm3": 2.5e+19, "valence_top_at": "Γ", "distance_to_the_next_valence_band_eV": 0.0}, "structure": {"cell": {"a": 7.763, "b": 4.484, "c": 7.786, "beta": 109.41}, "sites": [["Ba", "1a", 0, 0, 0], ["Ba", "1e", 0.5, 0.5, 0], ["Sr", "1f", 0, 0.5, 0.5], ["Ca", "1g", 0.5, 0, 0.5], ["Se", "2m", 0.2496, 0, 0.7316], ["Se", "2n", 0.2628, 0.5, 0.2718]], "relaxed_in": "r²SCAN+rVV10", "starting_structure": "a calculated one from the Alexandria database"}, "ground_state": {"method": "r²SCAN+rVV10", "program": "dft", "energy_above_hull_meV_per_atom": 31, "magnetic_order": "none"}, "run_times": {"this_property": ["r²SCAN+rVV10 single point with band energies, 5 runs (8 atoms, 36 k-points): from 8 s (bands at 282 k-points) to 14 s (bands at 320 k-points) on 16 vCPUs (AMD EPYC), summing to 55 s.", "r²SCAN+rVV10 single point with band energies (8 atoms, 36 k-points, bands at 56 k-points): 19 s on 4 vCPUs (AMD EPYC).", "BoltzTraP2, band interpolation and Boltzmann transport (8 atoms, 6 bands, 634 irreducible k-points): 26 s on 4 vCPUs (Intel Xeon).", "Together these used 18 vCPU-minutes."]}}